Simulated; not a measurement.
{"formula": "Ta3NbW", "space_group": "C2/m", "property": "plasma frequency and Fermi velocity", "method": {"name": "r²SCAN", "program": "The DFT code and BoltzTraP2 26.3.1", "known_error": "In our tests on 28 metals, its plasma frequencies missed the measured ones by 13% in the median and were mostly too high, most of all in the magnets Fe and FeSn, at 1.7 and 2.6 times the measured."}, "notes": ["BoltzTraP2 interpolated the bands from 15425 irreducible k-points. The sums over the Fermi surface are at 300 K, without spin–orbit coupling. The plasma frequency is Drude's, unscreened. All electrons are taken to have one mean free path λ, which isn't calculated. Correlations that make electrons heavier are left out."], "values": {"plasma_frequency_eV": 6.3, "rms_fermi_velocity_1e5_m_per_s": 4.99, "resistivity_times_mean_free_path_1e-16_ohm_m2": 6.68, "lowest_plasma_frequency_eV": 6.16, "highest_plasma_frequency_eV": 6.5, "resistivity_times_mean_free_path_along_best_axis_1e-16_ohm_m2": 6.45, "resistivity_times_mean_free_path_along_worst_axis_1e-16_ohm_m2": 6.84}, "structure": {"cell": {"a": 13.46, "b": 4.629, "c": 5.674, "beta": 98.11}, "sites": [["Ta", "4i", 0.0035, 0, 0.2531], ["Ta", "4i", 0.2, 0, 0.6445], ["Ta", "4i", 0.3988, 0, 0.047], ["Nb", "4i", 0.1996, 0, 0.1485], ["W", "4i", 0.403, 0, 0.5474]], "relaxed_in": "r²SCAN", "starting_structure": "a calculated one from the Alexandria database"}, "ground_state": {"method": "r²SCAN", "program": "dft", "energy_above_hull_meV_per_atom": 16, "magnetic_order": "none"}, "notes_on_the_results": {"notes": ["The plasma frequency is 6.50 eV at 3° from [10−1], 6.22 at 25° from the normal to the ab plane and 6.16 along b, with a root mean square of 6.30. On their own k-mesh, these sums have 1.07 states per eV and atom at the Fermi level.", "The resistivity times λ is 6.45 × 10⁻¹⁶ Ω m² at 16° from a, 6.77 along b and 6.84 at 16° from the normal to the ab plane, with a harmonic mean of 6.68."]}, "run_times": {"this_property": ["r²SCAN single point with band energies, 27 runs (10 atoms, 270 k-points): from 12 s (bands at 119 k-points) to 55 s (bands at 1,403 k-points) on 16 vCPUs, summing to 14 min.", "BoltzTraP2, band interpolation and Boltzmann transport, 4 runs (10 atoms, 9 bands): from 6 s (119 irreducible k-points) to 31 s (2,482 irreducible k-points) on 4 vCPUs (Intel Xeon), summing to 56 s.", "BoltzTraP2, band interpolation and Boltzmann transport, 2 runs (10 atoms, 9 bands): 2.6 min (7,547 irreducible k-points) and 14 min (15,425 irreducible k-points) on 32 vCPUs.", "Together these used 13 vCPU-hours."]}}